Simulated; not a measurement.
{"formula": "K2ReI2Cl4", "space_group": "I4/mmm", "property": "a calculation that gave no result", "of": {"calculation": "magnetocrystalline anisotropy", "settings": {"functional": "r2SCAN", "self-consistent": false}}, "method": {"name": "magnetocrystalline anisotropy, for the crystal as relaxed in r²SCAN+rVV10", "program": "dft"}, "notes": ["The remaining notes are on the crystal's structure and ground state.", "Without a U, the gap in r²SCAN+rVV10 of a compound with moments on an open d shell can be several times too narrow.", "With spin–orbit coupling a gap in r²SCAN+rVV10 is usually too narrow, so it needn't be nearer the real one than the gap without.", "The magnetic orders were compared without spin–orbit coupling, which is strong on Re, and can change which is lowest.", "r²SCAN+rVV10 can choose the wrong magnetic order, or give one to a crystal that really has none."], "structure": {"cell": {"a": 7.217, "c": 10.56}, "sites": [["K", "4d", 0, 0.5, 0.25], ["Re", "2a", 0, 0, 0], ["I", "4e", 0, 0, 0.2587], ["Cl", "8h", 0.2311, 0.2311, 0]], "relaxed_in": "r²SCAN+rVV10", "starting_structure": "a calculated one from the Alexandria database"}, "ground_state": {"method": "r²SCAN+rVV10", "program": "dft", "energy_above_hull_meV_per_atom": 30, "magnetic_order": "antiferromagnetic"}, "notes_on_the_results": {"notes": ["The anisotropy is not settled, since the spins' response to spin–orbit coupling could not be solved in second variation. Self-consistent runs, which don't need that response, weren't made."]}, "run_times": {"this_calculation": ["r²SCAN single point with force-theorem magnetic anisotropy, stopped by an error (18 atoms, 32 k-points, spin-polarised): 72 s on 16 vCPUs (Intel Xeon).", "r²SCAN single point (18 atoms, 32 k-points, spin-polarised): 55 s on 4 vCPUs (Intel Xeon).", "pymatgen, Ewald sums of magnetic dipoles: 1 s on 4 vCPUs (AMD EPYC).", "Together these used 23 vCPU-minutes."]}}